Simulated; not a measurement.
{"formula": "C11H4F3NS", "space_group": "P-1", "property": "refractive index and optical absorption", "method": {"name": "r²SCAN+rVV10 by independent particles, moved to HSE06's gap, without excitons, local fields, phonons or spin–orbit coupling", "program": "dft", "known_error": "In our tests on three crystals of molecules or rare-gas atoms the refractive index was 6 to 9% too high, partly because their relaxed cells are denser than the measured ones."}, "notes": ["Local fields, which are strong in a molecule or a molecular ion, would lower the index most along its bonds, and can halve the birefringence.", "The onsets rest on HSE06's gap, which is too narrow in such crystals, and leave out excitons, which lower a real edge and so take back much of that error, or reverse it. In our two tests, that gap lay 0.3 and 0.4 eV above the measured edge of absorption.", "Coordinates of k are in the reciprocal axes of the conventional cell.", "The remaining notes are on the crystal's structure and ground state.", "In a crystal of molecules, the gap in r²SCAN+rVV10 was typically 35 to 45% narrower than by G₀W₀ in our tests."], "structure": {"cell": {"a": 7.099, "b": 7.868, "c": 9.125, "alpha": 101.14, "beta": 97.84, "gamma": 114.17}, "sites": [["C", "2i", 0.1801, 0.1323, 0.2484], ["C", "2i", 0.1923, 0.2098, 0.4013], ["C", "2i", 0.2099, 0.2455, 0.1449], ["C", "2i", 0.2358, 0.4704, 0.7405], ["C", "2i", 0.2335, 0.404, 0.4517], ["C", "2i", 0.2508, 0.5168, 0.6017], ["C", "2i", 0.2501, 0.4385, 0.1921], ["C", "2i", 0.2605, 0.5151, 0.3451], ["C", "2i", 0.2811, 0.7641, 0.8669], ["C", "2i", 0.2874, 0.7077, 0.6041], ["C", "2i", 0.3034, 0.8341, 0.7396], ["H", "2i", 0.147, -0.0182, 0.2088], ["H", "2i", 0.1708, 0.122, 0.4813], ["H", "2i", 0.2012, 0.1827, 0.026], ["H", "2i", 0.2703, 0.5245, 0.1106], ["N", "2i", 0.2494, 0.5876, 0.8686], ["S", "2i", 0.3054, 0.7532, 0.4276], ["F", "2i", 0.2042, 0.2928, 0.7471], ["F", "2i", 0.2907, 0.8799, 0.9985], ["F", "2i", 0.3368, 0.0157, 0.7469]], "relaxed_in": "r²SCAN+rVV10", "starting_structure": "a measured one from the Crystallography Open Database"}, "values": {"refractive_index_at_long_wavelengths": 1.89, "electronic_permittivity": 3.58, "refractive_index_at_589_nm": 1.97, "refractive_index_at_589_nm_by_polarisation": {"nearly perpendicular to the bc plane": 1.53, "at 25° from b": 2.04, "at 34° from c": 2.26}, "birefringence_at_long_wavelengths": 0.628, "birefringence_at_589_nm": 0.734, "abbe_number": 15, "onset_of_direct_absorption_at_1_per_μm_eV": 4.31, "onset_above_band_gap_eV": 0.1, "onset_of_direct_absorption_at_10_per_μm_eV": 4.32, "direct_absorption_at_589_nm_per_μm": 0, "efficiency_of_an_ideal_solar_cell_0.5_μm_thick_by_direct_absorption_percent": 0.0}, "ground_state": {"method": "r²SCAN+rVV10", "program": "dft", "energy_above_hull_meV_per_atom": 290, "magnetic_order": "none"}, "notes_on_the_results": {"notes": ["Every transition is moved up by 0.72 eV, which makes the least direct gap 4.31 eV, as in HSE06. The band gap in HSE06 is 4.21 eV, and without phonons nothing is absorbed between the two.", "The transition across r²SCAN+rVV10's least direct gap, at a point near k = (0.28, −0.36, 0.48), is allowed: its Kane energy 2|p|²/m is 1.29 eV, as a mean over polarisations.", "The polarisations' onsets lie close together: their spread, from where one reaches 1 per μm to where all do, is 0.02 eV.", "Up to 11 eV, the mean ε₂, smoothed by 0.1 eV, has 6 peaks, of which the lowest in energy and the most prominent are 10 at 4.5 eV, 4.3 at 5.5 eV, 2.9 at 6.7 eV and 2.3 at 7.7 eV."]}, "run_times": {"this_property": ["HSE06 single point with band energies (40 atoms, 18 k-points, bands at 9 k-points): 41 s on 16 vCPUs (AMD EPYC).", "r²SCAN+rVV10 single point with independent-particle optics (40 atoms, 48 k-points, 183 bands, k·p interpolation between the k-points): 38 s on 16 vCPUs (AMD EPYC).", "r²SCAN+rVV10 single point with independent-particle optics (40 atoms, 48 k-points, 1 k-point for the optics, 63 empty bands): 25 s on 16 vCPUs (AMD EPYC).", "Together these used 28 vCPU-minutes."]}}